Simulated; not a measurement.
{"formula": "Ta3V3Sn2", "space_group": "Pmm2", "property": "relaxed structure and formation energy", "method": {"name": "r²SCAN", "program": "dft", "known_error": "On magnetic metals in our tests, it missed measured formation enthalpies by 0.08 eV per atom and volumes by 2% on average. Its competing phases and elements may have used any of our builds. Put on one zero, their energies agreed within 0.13 meV per atom in nine of ten, but about one magnetic run in fifty ended in another state."}, "notes": ["A learned potential took the relaxation's first steps, and DFT finished it. No distortion of lower symmetry was looked for, except any that an order of spins or orbitals brings, so the crystal may be unstable against one.", "The values with spin–orbit coupling rest on a further run, with no atom moved and the spins started along c. All the others leave it out.", "The hull is built from a list of measured and predicted phases of these elements, in the same method. Most of those were relaxed by a learned potential and then loosely by DFT, which in a few left the potential's cell as it was.", "In our tests the cohesive energies of 22 transition metals missed by 0.4 eV per atom on average, and a compound carries its elements' errors in proportion.", "The states at the Fermi level are averaged over about 0.1 eV.", "A label such as Ta1 counts that element's sites, in the structure's order.", "The formation energy is relative to bcc Ta, bcc V and grey Sn.", "Our list of phases has no other structure of this formula, so none was compared.", "r²SCAN puts grey tin, the reference for Sn, about 0.1 eV per atom too far below white tin, the metal (against the real difference in Mehl et al., arXiv:2010.07168). So a metal's formation energy can be about 0.1 eV too high for each Sn atom, as our fit to measured intermetallics also finds, with a wide scatter. That changes its energy above the hull only where elemental Sn is a competing phase.", "r²SCAN can give a metal moments that are too large, or that the real one lacks, and can choose the wrong order."], "structure": {"cell": {"a": 5.089, "b": 5.243, "c": 5.122}, "sites": [["Ta", "1a", 0, 0, 0], ["Ta", "2h", 0.5, 0.2495, 0.2359], ["V", "1a", 0, 0, 0.4924], ["V", "2f", 0.2616, 0.5, 0.7597], ["Sn", "1b", 0, 0.5, 0.2619], ["Sn", "1c", 0.5, 0, 0.7342]], "relaxed_in": "r²SCAN", "before_relaxation": {"source": "a calculated one from the Open Quantum Materials Database", "space_group": "Pmm2", "cell": {"a": 5.095, "b": 5.289, "c": 5.1}, "sites": [["Ta", "1a", 0, 0, 0], ["Ta", "2h", 0.5, 0.2507, 0.2357], ["V", "1a", 0, 0, 0.4896], ["V", "2f", 0.2685, 0.5, 0.7593], ["Sn", "1b", 0, 0.5, 0.2658], ["Sn", "1c", 0.5, 0, 0.7316]]}}, "values": {"formation_energy_eV_per_atom": -0.05, "energy_above_hull_meV_per_atom": 84, "cohesive_energy_eV_per_atom": 5.6, "band_gap_eV": 0.0, "states_at_fermi_level_per_eV_per_atom": 1.03, "unenhanced_sommerfeld_coefficient_mJ_per_K2_per_mol_of_atoms": 2.43, "density_g_per_cm3": 11.34, "volume_Å3_per_atom": 17.08, "magnetic_order": "antiferromagnetic", "kind_of_order_is_decided_in_this_method": true, "net_moment_μB_per_formula_unit": 0.0, "formation_energy_with_spin_orbit_eV_per_atom": -0.052, "band_gap_with_spin_orbit_eV": 0.0, "states_at_fermi_level_with_spin_orbit_per_eV_per_atom": 1.03, "dimensions_of_bonding": 3, "is_polar": true, "nearest_neighbours_Å": {"V–V": 2.43, "Ta–V": 2.52, "Ta–Ta": 2.62, "V–Sn": 2.83, "Ta–Sn": 2.87}, "neighbours": {"Ta1": "6 V (1 at 2.52, 1 at 2.60 and 4 at 3.19 Å), 4 Sn (2 at 2.89 and 2 at 2.94 Å) and 4 Ta at 3.11 Å", "Ta2": "4 Ta (1 at 2.62, 1 at 2.63 and 2 at 3.11 Å), 4 Sn (3 at 2.87 and 1 at 2.88 Å) and 6 V (2 at 3.02, 2 at 3.15 and 2 at 3.22 Å)", "V1": "6 Ta (1 at 2.52, 1 at 2.60 and 4 at 3.15 Å), 4 Sn (2 at 2.83 and 2 at 2.88 Å) and 4 V at 3.24 Å", "V2": "4 V (1 at 2.43, 1 at 2.66 and 2 at 3.24 Å), 4 Sn (1 at 2.88, 2 at 2.89 and 1 at 2.90 Å) and 6 Ta (2 at 3.02, 2 at 3.19 and 2 at 3.22 Å)", "Sn1": "6 Ta (4 at 2.87 and 2 at 2.94 Å) and 6 V (4 at 2.88 and 2 at 2.90 Å) [icosahedron]", "Sn2": "6 V (2 at 2.83 and 4 at 2.89 Å) and 6 Ta (2 at 2.87, 2 at 2.88 and 2 at 2.89 Å) [icosahedron]"}, "lowest_mixture_of_other_formulas": [{"formula": "V2Sn", "space_group": "I4/mmm", "share_of_atoms": 0.504, "formation_energy_eV_per_atom": -0.17, "structure_is_from": "OQMD"}, {"formula": "Ta13Sn3", "space_group": "Pmmm", "share_of_atoms": 0.438, "formation_energy_eV_per_atom": -0.091, "structure_is_from": "our own calculations"}, {"formula": "TaV2", "space_group": "P6_3/mmc", "share_of_atoms": 0.059, "formation_energy_eV_per_atom": -0.136, "structure_is_by_analogy": true}], "energy_above_that_mixture_meV_per_atom": 84}, "notes_on_the_results": {"notes": ["The TaV₂ in the mixture lies 15 meV per atom below a measured form, which is in space group Fd-3m (COD 1527465)."]}, "run_times": {"relaxation_and_ground_state": ["The learned potential PET-OMat, first guess at the structure, which DFT may not use (8 atoms): 9 s on 4 vCPUs (AMD EPYC).", "r²SCAN single point, 6 runs (8 atoms): from 18 s (72 k-points, spin-polarised) to 57 s (384 k-points, spin-polarised, light settings) on 4 vCPUs (Intel Xeon), summing to 3.8 min.", "r²SCAN single point, 7 runs (spin-polarised): from 25 s (16 atoms, 160 k-points, light settings) to 1.9 min (16 atoms, 320 k-points) on 16 vCPUs (Intel Xeon), summing to 4.7 min.", "r²SCAN relaxation, 2 runs (spin-polarised): 58 s (8 atoms, 300 k-points, 7 steps) and 82 s (16 atoms, 144 k-points, 5 steps) on 16 vCPUs (Intel Xeon).", "r²SCAN single point, 2 runs (16 atoms, spin-polarised, light settings): 46 s (192 k-points) and 94 s (160 k-points) on 16 vCPUs (Intel Xeon).", "r²SCAN single point with band energies (16 atoms, 320 k-points, bands at 170 k-points, spin-polarised): 99 s on 16 vCPUs (Intel Xeon).", "r²SCAN single point with density of states (16 atoms, 64 k-points, 512-point k-mesh for the density of states, spin-polarised): 50 s on 16 vCPUs (Intel Xeon).", "r²SCAN+SOC single point with density of states (16 atoms, 64 k-points, 512-point k-mesh for the density of states): 3.4 min on 16 vCPUs (Intel Xeon).", "Together these used 4.3 vCPU-hours."]}}